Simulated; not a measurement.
{"formula": "SrSi", "space_group": "Pnma", "property": "plasma frequency and Fermi velocity", "method": {"name": "r²SCAN", "program": "The DFT code and BoltzTraP2 26.3.1", "known_error": "In our tests on 28 metals, its plasma frequencies missed the measured ones by 13% in the median and were mostly too high, most of all in the magnets Fe and FeSn, at 1.7 and 2.6 times the measured."}, "notes": ["BoltzTraP2 interpolated the bands from 430 irreducible k-points. The sums over the Fermi surface are at 300 K, without spin–orbit coupling. The plasma frequency is Drude's, unscreened. All electrons are taken to have one mean free path λ, which isn't calculated. Correlations that make electrons heavier are left out."], "values": {"plasma_frequency_eV": 1.97, "rms_fermi_velocity_1e5_m_per_s": 4.47, "resistivity_times_mean_free_path_1e-16_ohm_m2": 60.2, "lowest_plasma_frequency_eV": 1.44, "highest_plasma_frequency_eV": 2.49, "resistivity_times_mean_free_path_along_best_axis_1e-16_ohm_m2": 40.7, "resistivity_times_mean_free_path_along_worst_axis_1e-16_ohm_m2": 97.0}, "structure": {"cell": {"a": 8.908, "b": 4.047, "c": 6.119}, "sites": [["Sr", "4c", 0.181, 0.25, 0.1085], ["Si", "4c", 0.0323, 0.25, 0.6066]], "relaxed_in": "r²SCAN", "starting_structure": "a calculated one from the Alexandria database"}, "ground_state": {"method": "r²SCAN", "program": "dft", "energy_above_hull_meV_per_atom": 9, "magnetic_order": "none"}, "notes_on_the_results": {"notes": ["The plasma frequency is 2.49 eV along b, 1.82 along a and 1.44 along c, with a root mean square of 1.97. On their own k-mesh, these sums have 0.20 states per eV and atom at the Fermi level.", "The resistivity times λ is 40.7 × 10⁻¹⁶ Ω m² along b, 66.8 along a and 97.0 along c, with a harmonic mean of 60.2.", "The remaining notes are on the crystal's structure and ground state.", "The crystal lies 9 meV per atom above another structure of this formula, a measured one (COD 1538529) in space group Cmcm."]}, "run_times": {"this_property": ["r²SCAN single point with band energies (8 atoms, 210 k-points, bands at 70 k-points): 17 s on 4 vCPUs (Intel Xeon).", "r²SCAN single point with band energies, 4 runs (8 atoms, 210 k-points): from 10 s (bands at 175 k-points) to 18 s (bands at 430 k-points) on 16 vCPUs, summing to 50 s.", "BoltzTraP2, band interpolation and Boltzmann transport, 3 runs (8 atoms, 6 bands): from 3 s (70 irreducible k-points) to 3 s (430 irreducible k-points) on 4 vCPUs (Intel Xeon), summing to 9 s.", "Together these used 15 vCPU-minutes."]}}